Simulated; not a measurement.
{"formula": "BaLa", "space_group": "P4/nmm", "property": "magnetic moments under pressure", "method": {"name": "r²SCAN, from cells of slightly less and more volume with the shape and atoms relaxed, at 0 K", "program": "dft", "known_error": "In our tests of r²SCAN on three strongly magnetic metals, the net moment's fall with pressure was within 12% of the measured one in two of them, but three times too small in YFe₂, and in 29 crystals whose d ln m/d ln V was 1 or more, another meta-GGA found no magnetic order in half, and typically differed by a factor of two in the rest."}, "notes": ["The remaining notes are on the crystal's structure and ground state.", "r²SCAN can give a metal moments that are too large, or that the real one lacks, and can choose the wrong order."], "structure": {"origin_choice": 2, "cell": {"a": 4.102, "c": 11.849}, "sites": [["Ba", "2c", 0.25, 0.25, 0.154], ["La", "2c", 0.25, 0.25, 0.6009]], "relaxed_in": "r²SCAN", "starting_structure": "a calculated one from the Alexandria database"}, "values": {"log_moment_slope_with_log_volume": 1.85, "hydrostatic_bulk_modulus_GPa": 11.3}, "ground_state": {"method": "r²SCAN", "program": "dft", "energy_above_hull_meV_per_atom": 86, "magnetic_order": "ferromagnetic"}, "notes_on_the_results": {"notes": ["With 2% less and more volume (steps of 0.02 in ln V), and the shape and atoms relaxed, in the same magnetic order, the pressure changes by +0.24 and −0.22 GPa, which is a bulk modulus of 11.3 GPa. Each 1% of volume changes a by 0.38% and c by 0.24%.", "The integral of the spin density's size, which is 0.70 μB per atom, changes by −3.54% when squeezed and by +3.86% when stretched, so d ln m/d ln V is 1.85. The net moment changes by −0.051 and +0.052 μB per formula unit."]}, "run_times": {"this_property": ["r²SCAN relaxation in a fixed cell, 7 runs (4 atoms, 1,024 k-points, spin-polarised): from 18 s to 48 s (both of those: 2 steps) on 16 vCPUs, summing to 3.5 min."]}}